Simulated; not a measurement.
{"formula": "Li2ZrF6", "space_group": "P-31m", "property": "the electronic and static permittivities, Born charges and optical vibrations at Γ", "method": {"name": "the dielectric response, starting from the crystal as relaxed in B3LYP", "program": "our DFT code", "run_in": "B3LYP", "as_run": ["Our DFT code calculated the response to a field and the vibrations at Γ by perturbation theory in B3LYP, for the relaxed crystal."], "by_quantity": ["birefringence: B3LYP, of the electrons alone, at long wavelengths; in size", "refractive index: B3LYP, of the electrons alone, at long wavelengths"], "in_general": "Perturbation theory gives the electronic permittivity and, except in most magnets, the Born charges. Where it can't take the ground state's functional, another stands in. Harmonic vibrations give the ions' part. Against measurements, r²SCAN's electronic permittivity was typically 5% off (HSE06's 2%), at worst 31% high or 66% low, and the top frequency 3%. Across 120 crystals, r²SCAN's static permittivity was typically 4% off below 20, and 21% above. Our DFT code gives the electrons' response and force constants. A repeat uses VASP. Our own scripts take slopes where runs give only forces or Berry phases, impose symmetry and sum rules, find the modes, and apply Gonze and Lee's formulas."}, "notes": ["Our DFT code calculated the response to a field and the vibrations at Γ by perturbation theory in B3LYP, for the relaxed crystal."], "values": {"electronic_permittivity": 2.18, "static_permittivity": 10.2, "refractive_index": 1.477, "birefringence": 0.01, "lowest_optical_vibration_at_Γ_in_cm⁻¹": 166, "highest_vibration_at_Γ_without_the_longitudinal_shift_in_cm⁻¹": 570, "highest_vibration_at_Γ_with_the_longitudinal_shift_in_cm⁻¹": 618}, "structure": {"cell": {"a": 5.011, "c": 4.683}, "sites": [["Li", "2c", "1/3", "2/3", 0], ["Zr", "1b", 0, 0, 0.5], ["F", "6k", 0.3273, 0, 0.2438]], "relaxed_in": "B3LYP", "starting_structure": "a measured one from the Crystallography Open Database"}, "notes_on_the_results": {"notes": ["Electronic permittivity ε∞, with the ions held: 2.17 in the plane of a and b and 2.20 along c, with a mean of 2.18. Well below the gap and above the vibrations, the mean gives a refractive index of 1.477, and the birefringence is 0.010, with the higher index for a field along c.", "Born charges in e, as means over directions: Li +1.19, Zr +4.54, F −1.15 (principal values −1.92, −0.79 and −0.75).", "Static permittivity, with the ions free and the cell held: 9.50 in the plane of a and b and 11.5 along c, with a mean of 10.2. Of the 7.99 that the ions add to the mean, 1.83 comes from the vibration at 272 cm⁻¹ (kinetic energy 83% Li and 13% F), 1.65 from that at 175 cm⁻¹ (67% F and 29% Zr) and 1.54 from that at 180 cm⁻¹ (76% F and 24% Zr). The polar vibrations' mean frequency, weighted by what each adds and taken over inverse squares, is 223 cm⁻¹.", "Optical vibrations at Γ, without the longitudinal shift, in cm⁻¹: 166 (×2), 175*, 180* (×2), 201, 228, 233* (×2), 241 (×2), 261, 272* (×2), 296*, 302, 345 (×2), 438* (×2), 472 (×2), 486*, 570. Those marked * are infrared-active. The lowest one's kinetic energy is 100% F, and the highest one's 100% F. With the field that a long polar wave brings, the highest frequency in any direction is 618 cm⁻¹, and that vibration's kinetic energy is 60% F, 26% Zr and 14% Li."]}, "run_times": {"this_calculation": ["Our DFT code, B3LYP DFPT Γ-point phonons with their ground state (9 atoms, 96 k-points): 3.1 min on 16 vCPUs (AMD EPYC).", "Our DFT code, B3LYP single point (9 atoms, 3×3×3 k-mesh): 8 s on 16 vCPUs (AMD EPYC).", "Our DFT code, B3LYP DFPT permittivity and Born charges with their ground state (9 atoms, 3×3×3 k-mesh): 21 s on 16 vCPUs (AMD EPYC).", "Together these used 58 vCPU-minutes."]}}